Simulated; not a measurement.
{"formula": "Hf2NbRh5", "space_group": "Pbam", "property": "relaxed structure and formation energy", "method": {"name": "r²SCAN", "program": "dft", "known_error": "On alloys and other crystals with few anions or none in our tests, it missed measured formation enthalpies by 0.05 eV per atom and volumes by 1.5% on average. Its competing phases and elements may have used any of our builds. Put on one zero, their energies agreed within 0.13 meV per atom in nine of ten, but about one magnetic run in fifty ended in another state."}, "notes": ["A learned potential took the relaxation's first steps, and DFT finished it. No distortion of lower symmetry was looked for, except any that an order of spins or orbitals brings, so the crystal may be unstable against one.", "The values with spin–orbit coupling rest on a further run, with no atom moved. All the others leave it out.", "The hull is built from a list of measured and predicted phases of these elements, in the same method. Most of those were relaxed by a learned potential and then loosely by DFT, which in a few left the potential's cell as it was.", "In our tests the cohesive energies of 22 transition metals missed by 0.4 eV per atom on average, and a compound carries its elements' errors in proportion.", "The states at the Fermi level are averaged over about 0.1 eV.", "A label such as Rh1 counts that element's sites, in the structure's order.", "The formation energy is relative to hcp Hf, bcc Nb and fcc Rh.", "Our list of phases has no other structure of this formula, so none was compared."], "values": {"formation_energy_eV_per_atom": -0.812, "energy_above_hull_meV_per_atom": 0, "cohesive_energy_eV_per_atom": 6.61, "band_gap_eV": 0.0, "states_at_fermi_level_per_eV_per_atom": 0.4, "unenhanced_sommerfeld_coefficient_mJ_per_K2_per_mol_of_atoms": 0.94, "density_g_per_cm3": 12.6, "volume_Å3_per_atom": 15.89, "magnetic_order": "none", "formation_energy_with_spin_orbit_eV_per_atom": -0.814, "band_gap_with_spin_orbit_eV": 0.0, "states_at_fermi_level_with_spin_orbit_per_eV_per_atom": 0.39, "dimensions_of_bonding": 3, "is_polar": false, "nearest_neighbours_Å": {"Nb–Rh": 2.6, "Hf–Rh": 2.7}, "neighbours": {"Hf": "10 Rh at 2.70 to 2.92 Å and 2 Nb at 3.24 Å", "Nb": "8 Rh (4 at 2.60, 2 at 2.63 and 2 at 2.77 Å) and 4 Hf at 3.24 Å", "Rh1": "2 Nb at 2.77 Å, 4 Hf at 2.79 Å and 6 Rh (2 at 2.87 and 4 at 2.98 Å) [cuboctahedron]", "Rh2": "2 Nb at 2.60 Å, 4 Hf at 2.70 to 2.92 Å and 7 Rh (2 at 2.98, 4 at 2.99 and 1 at 3.01 Å)", "Rh3": "1 Nb at 2.63 Å, 4 Hf (2 at 2.71 and 2 at 2.83 Å) and 7 Rh (2 at 2.78, 1 at 2.87 and 4 at 2.99 Å)"}, "shortest_distances_of_other_pairs_Å": {"Hf–Hf": 3.57}, "lowest_mixture_of_other_formulas": [{"formula": "Hf3Rh5", "space_group": "Pbam", "share_of_atoms": 0.667, "formation_energy_eV_per_atom": -0.945, "structure_is_from": "the Materials Project"}, {"formula": "NbRh3", "space_group": "P6_3/mmc", "share_of_atoms": 0.233, "formation_energy_eV_per_atom": -0.582, "structure_is_from": "the Materials Project"}, {"formula": "Nb2Rh", "space_group": "P4_2/mnm", "share_of_atoms": 0.1, "formation_energy_eV_per_atom": -0.365, "structure_is_from": "Alexandria"}], "energy_above_that_mixture_meV_per_atom": -10}, "structure": {"cell": {"a": 5.545, "b": 10.817, "c": 4.238}, "sites": [["Hf", "4g", 0.1606, 0.354, 0], ["Nb", "2b", 0, 0, 0.5], ["Rh", "2d", 0, 0.5, 0.5], ["Rh", "4g", 0.1813, 0.1037, 0], ["Rh", "4h", 0.093, 0.7613, 0.5]], "relaxed_in": "r²SCAN", "before_relaxation": {"source": "a guess, made by putting other elements into another crystal's structure, and relaxing or resizing it with learned potentials", "space_group": "Pbam", "cell": {"a": 5.603, "b": 10.815, "c": 4.22}, "sites": [["Hf", "4g", 0.1577, 0.3542, 0], ["Nb", "2b", 0, 0, 0.5], ["Rh", "2d", 0, 0.5, 0.5], ["Rh", "4g", 0.1819, 0.103, 0], ["Rh", "4h", 0.092, 0.7621, 0.5]]}}, "notes_on_the_results": {"notes": ["The relaxed crystal is itself among the listed phases, one built by analogy with a form of Hf₂Rh₅Sn.", "No lower state came from starting with parallel spins."]}, "run_times": {"relaxation_and_ground_state": ["The learned potential PET-MAD, first guess at the structure, which DFT may not use (16 atoms): 17 s on 4 vCPUs (AMD EPYC).", "r²SCAN single point, 2 runs (16 atoms): 26 s (140 k-points, light settings) and 53 s (40 k-points, spin-polarised) on 4 vCPUs (Intel Xeon).", "r²SCAN single point, 3 runs (16 atoms): from 10 s (378 k-points) to 24 s (140 k-points, spin-polarised, light settings) on 16 vCPUs, summing to 56 s.", "r²SCAN relaxation, 2 runs (16 atoms): 25 s (168 k-points, 6 steps) and 75 s (378 k-points, 5 steps) on 16 vCPUs (Intel Xeon).", "r²SCAN single point with band energies (16 atoms, 180 k-points, bands at 158 k-points): 54 s on 16 vCPUs (Intel Xeon).", "r²SCAN single point with density of states (16 atoms, 108 k-points, 864-point k-mesh for the density of states): 24 s on 16 vCPUs (Intel Xeon).", "r²SCAN+SOC single point with density of states (16 atoms, 108 k-points, 864-point k-mesh for the density of states): 2.2 min on 16 vCPUs (Intel Xeon).", "Together these used 1.7 vCPU-hours."]}}